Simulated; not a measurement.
{"formula": "Li2Co(SO4)2", "space_group": "P2_1/c", "property": "magnetic ordering temperature, exchange couplings and magnons", "method": {"name": "r²SCAN+U (U = 2.3 eV on Co) fit to collinear orders' energies, with a classical Monte Carlo", "program": "The DFT code and UppASD 6.0.2", "known_error": "On oxides and fluorides with a U it was mostly too low, and came within a quarter of the measured ordering temperature for 7 of 9 in our first test but only 1 of 11 in a second, where it gave 0.1 to 2 times the measured one, and it was far too high for a ferromagnetic iodide."}, "notes": ["These values belong to the calculated collinear order, which may well not be the real one, and another order would have others.", "The couplings are from the energies of collinear orders, with the relaxed crystal held. 17 runs were made, in cells of up to 52 atoms. The k-meshes have 16 to 45 points.", "The magnons are from linear spin-wave theory without anisotropy.", "The Curie–Weiss temperature is much rougher than an ordering temperature, and can have the wrong sign where couplings compete.", "A coupling's neighbours are the number of such pairs that an atom of its first site has, on average.", "With the same couplings, quantum spins S would have mean-field and Curie–Weiss temperatures (S + 1)/S times as large as these classical ones.", "With a U the couplings and magnons may still be too strong. Classical spins order too low, which can hide that in the temperature.", "The remaining notes are on the crystal's structure and ground state.", "In our tests on oxides, the gap in r²SCAN with a U missed measured ones by 0.5 eV on average, and was about as often too wide as too narrow.", "r²SCAN+U can choose the wrong magnetic order, or give one to a crystal that really has none."], "structure": {"cell": {"a": 4.969, "b": 8.075, "c": 8.767, "beta": 121.43}, "sites": [["Li", "4e", 0.0057, 0.1342, 0.6008], ["Co", "2a", 0, 0, 0], ["S", "4e", 0.3377, 0.6966, 0.3022], ["O", "4e", 0.184, 0.5809, 0.1523], ["O", "4e", 0.2035, 0.6339, 0.7463], ["O", "4e", 0.2866, 0.6486, 0.4484], ["O", "4e", 0.318, 0.1997, 0.1267]], "relaxed_in": "r²SCAN+U (U = 2.3 eV on Co)", "starting_structure": "a calculated one from the Materials Project"}, "values": {"neel_temperature_K": 5.8, "mean_field_temperature_K": 8.8, "curie_weiss_temperature_K": -13, "model_keeps_the_order": true, "magnon_bandwidth_meV": 1.9, "fastest_magnon_speed_km_per_s": 1.1, "slowest_magnon_speed_km_per_s": 0.25, "mean_spins_with_what_they_induce_μB": {"Co": 3.0}, "chief_couplings": [{"pair": "Co–Co", "distance_Å": 4.97, "neighbours": 2, "spins": "parallel", "J_meV": -0.27}, {"pair": "Co–Co", "distance_Å": 5.96, "neighbours": 4, "spins": "opposed", "J_meV": -0.47}, {"pair": "Co–Co", "distance_Å": 6.12, "neighbours": 4, "spins": "opposed", "J_meV": -0.24}]}, "ground_state": {"method": "r²SCAN+U", "program": "dft", "energy_above_hull_meV_per_atom": 0, "magnetic_order": "antiferromagnetic"}, "notes_on_the_results": {"notes": ["They are fitted to E = −Σ J e·e over pairs of unit vectors, so a positive J favours parallel spins. There are 6 couplings, out to 8.8 Å, which take in those of longer bonds. Of the couplings, 3 are too small to tell from none, and taken as none. The fit misses the energies by 0.00 meV per spin, where those energies span 2.8 meV per spin.", "All of one atom's couplings add up to: Co +2.27 meV. In such a sum each counts as positive where it favours this order. In the model, parallel spins lie 2.8 meV per spin above this order, with the structure held.", "In the model this order is stable against every small turn, so no spiral, canting or other order lies lower."]}, "run_times": {"this_property": ["r²SCAN+U single point, 17 runs (spin-polarised): from 10 s (26 atoms, 45 k-points) to 46 s (52 atoms, 3×3×3 k-mesh) on 16 vCPUs (AMD EPYC), summing to 6.2 min.", "UppASD, classical Heisenberg Monte Carlo temperature scan with the model's ground state and spin waves (2 spins and 10 couplings per cell, supercells of some thousands of spins): 12 s on 16 vCPUs (Intel Xeon).", "Together these used 1.7 vCPU-hours."]}}